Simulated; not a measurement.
{"film": "amorphous In–Ga–Zn oxide (In:Ga:Zn = 1:3:6)", "defect": "one added H", "method": "Plane-wave PAW DFT in VASP 6.6.1, with the potentials In_d, Ga_d_GW, Zn, O and H, at 450 eV, in a periodic amorphous cell of about 72 metal atoms, made self-consistent at the one k-point (¼, ¼, ¼). Each run begins with a rough one in PBEsol, which in a charged cell gives a BRMIX warning, as it starts from neutral atoms. Every run is a single point at a structure that r²SCAN relaxed in our DFT code, in a cell that a learned potential had quenched. A defect's structure is a minimum from a search about one site. It needn't be the lowest there, nor its charge the stable one. The cell has one defect for about 100 O, and a uniform background cancels any charge. Its O are matched to the perfect film's by the least movement, which also names any vacant site, and a distance from the defect is from the nearest of that site and its H. r²SCAN and LAK are meta-GGAs, and HSE06 is a screened hybrid. A shift is a core electron's binding energy, as XPS sees it, less its element's mean in the perfect cell. An initial-state shift has no hole, and is that of the depth of r²SCAN's 1s level, for the metals too. A shift with the hole comes from the cost in total energy of taking an electron from one atom's O 1s, In 3d, Ga 2p or Zn 2p shell and out of the cell, while the valence electrons relax, without spin, and the atoms and the other core electrons are held. That cost less the 1s level's depth is set against its mean over eight O, or two atoms of that metal, drawn at random from the perfect cell, and the difference is added to the initial-state shift. A defect's cell is aligned with the perfect one on the levels of the half of the atoms that lie furthest from the defect. The atoms described are any hydroxyl's O, the nearest metal to any H on metal and, where electrons are trapped, the nearby metal or pair of metals whose spheres gain most s electrons in r²SCAN. Beside an H, those must also match the metals that hold the electrons in our DFT code. If that leaves no O or no metal, the most changed one is added, which is that within 4 Å whose 1s level the defect moves most, up or down. In, Ga and Zn count as bonded to O within 2.65, 2.35 and 2.5 Å, and to H within 2.45, 2.2 and 2.25, and H to O within 1.3.", "film's_making": "The film is modelled by 8 cubic, periodic and stoichiometric cells of 154 atoms, with no surface and no hydrogen of their own. A learned potential cooled each from a melt, at 10 K/ps from 1,900 to 700 K, at no pressure. r²SCAN relaxed the cells to zero pressure, though a cube keeps a shear stress of about 1 GPa, and aged them: it put a vacancy (neutral, and +2) or a proton at each O, or a hydride beside each metal atom, relaxed, undid that and relaxed again, and kept any form that was over 0.04 eV lower with no O–O or metal–metal bond. A wider search can still find lower ones. A sputtered or ALD film isn't made so, and its structure may differ.", "known_errors": "An initial-state shift can have the wrong sign beside a defect: in our first 450 or so defects, r²SCAN's hole added 0.4 to 1.0 eV at a hydroxyl, and took 0.3 to 1.0 eV from a metal with trapped electrons, 0.2 ± 0.1 from a hydride's metal and 0.1 ± 0.2 from an O beside a vacancy. Beside a charged defect that was alone, with no free carriers, the shifts would be roughly 0.2 eV higher for each positive charge and lower for each negative one, which can be 100% of them, and that isn't added. The few drawn atoms leave the zero of the shifts with a hole unsure by about 0.04 eV, or 8% of a shift of 0.5 eV. In five defects' cells, a cutoff of 600 eV or four k-points moved r²SCAN's shifts by at most 0.01 eV, or 2% of their mean size. Between gases, such shifts were within about 5% of those of PySCF with all electrons, though each metal had only two or three gases. No larger cell was tried, and no second code has repeated a film.", "lab_check": "Against hydroxyls' measured O 1s shifts in eight crystalline hydroxides and oxyhydroxides, r²SCAN's were 14% (0.16 eV) off on average, mostly too small, which passes our bar of 25%. LAK's and HSE06's were 12% off. In amorphous InGaZnO₄, ZnGa₂O₄ and ZnAl₂O₄, seven separations of O 1s from a metal's line, less the same in that metal's own oxide, were 92% (0.23 eV) off in r²SCAN, which misses that bar, though the sources themselves scatter by 0.1 to 0.3 eV. The shifts of metal–metal bonds in GaSe and InSe had the right sign and were 33% too small, but are too few for a test. No shift at a vacancy or a hydride was checked.", "series": "XPS shifts: added H atoms in amorphous In–Ga–Zn oxide (In:Ga:Zn = 1:3:6)", "cell": {"name": "cell 4, site 107", "atoms_with_no_defect": "In7 Ga21 Zn42 O84", "side_Å": 12.47, "film's_density_g/cm³": 5.44}, "charge": "−1", "hydrogen_is": "H on metal", "atoms_within_4_Å_of_the_defect_or_described_below,_by_their_numbers_in_this_cell,_xyz_in_Å": "H 154: 0.00 0.00 0.00; Zn 33: -1.49 -0.74 0.12; In 1: 0.77 1.49 0.90; O 84: 1.05 -1.23 -1.95; Zn 47: 0.30 -1.25 2.47; O 112: 0.03 0.71 2.71; Zn 39: 1.78 0.53 -2.18; O 146: 1.87 2.06 -0.86; O 132: -1.41 -1.94 1.73; O 98: -1.18 2.64 0.68; O 139: -2.74 0.37 1.16; O 94: 1.84 -1.86 1.53; O 107: -1.83 1.23 -2.13; O 77: -2.02 -1.89 -1.33; Zn 34: -2.56 1.78 -0.47; Ga 24: -0.57 -1.92 -2.48; O 72: 2.86 0.91 1.55; Zn 51: 2.42 -2.37 -1.28; Zn 50: -2.23 1.91 2.33; Zn 31: 3.57 1.31 -0.23; Zn 48: -0.59 2.26 -3.10; O 89: 1.08 3.38 1.75; Ga 19: 3.18 -0.78 2.25", "about_this_form": ["The perfect film here is a lower form of the cell, to which the search for this defect led, though the drawn atoms are the first form's.", "This form came from a search for H on metal, which usually isn't the lowest at this charge: in r²SCAN a hydroxyl beside a metal–metal bond is often lower."], "atoms": [{"line": "O 1s of atom 112", "is": "the most changed O within 4 Å", "neighbours_(and_how_many_O_each_metal_has)": "Ga at 1.88 Å (5 O), Zn at 2.00 Å (4 O), In at 2.11 Å (5 O)", "from_the_defect_Å": 2.81, "in_the_perfect_film": "Ga at 1.92 Å (5 O), Zn at 1.98 Å (4 O), In at 2.05 Å (5 O), Zn at 2.46 Å (5 O)", "moved_from_there_Å": 0.25, "initial-state_shift_in_r²SCAN_eV": -0.61, "of_which_the_change_from_the_perfect_film_eV": -0.37, "shift_with_the_hole_eV": {"r²SCAN": -0.7, "LAK": -0.7, "HSE06": -0.71}}, {"line": "Zn 2p of atom 33", "is": "the nearest metal to an H on metal", "neighbours": "O at 1.93, 1.97 and 2.00 Å; H at 1.67 Å; nearest metal Zn at 2.80 Å", "from_the_defect_Å": 1.67, "in_the_perfect_film": "O at 1.83, 1.86 and 1.98 Å; nearest metal Ga at 2.73 Å", "moved_from_there_Å": 0.56, "initial-state_shift_in_r²SCAN_eV": 0.44, "of_which_the_change_from_the_perfect_film_eV": -0.61, "shift_with_the_hole_eV": {"r²SCAN": 0.16, "LAK": 0.12, "HSE06": 0.16}}], "other_atoms_within_4_Å": {"columns": "the atom (and its neighbours), its distance from the defect in Å, its initial-state shift in r²SCAN, and the change in that from the perfect film, in eV", "rows": ["In 1 (5 O and 1 H, was 5 O) 1.91 -0.26 -0.24", "O 84 (GaZn2) 2.54 -0.02 -0.26", "Zn 47 (4 O) 2.79 -0.27 -0.05", "Zn 39 (4 O) 2.86 0.00 -0.05", "O 146 (In2Zn2) 2.91 -0.05 -0.22", "O 132 (Ga2Zn2) 2.96 -0.04 -0.22", "O 98 (InGaZn2) 2.97 -0.25 -0.24", "O 139 (GaZn3) 2.99 -0.50 -0.30", "O 94 (Ga2Zn) 3.03 0.26 -0.07", "O 107 (Zn3) 3.06 -0.47 -0.22", "O 77 (Ga2Zn) 3.07 0.27 -0.26", "Zn 34 (4 O) 3.15 -0.24 -0.14", "Ga 24 (4 O) 3.18 -0.22 -0.10", "O 72 (InGaZn2, was InGaZn) 3.38 -0.16 -0.14", "Zn 51 (4 O) 3.62 0.02 -0.05", "Zn 50 (4 O, was 5 O) 3.75 -0.16 -0.06", "Zn 31 (4 O) 3.81 -0.08 -0.10", "Zn 48 (4 O) 3.88 -0.21 -0.09", "O 89 (InGaZn2) 3.96 -0.56 -0.10", "Ga 19 (4 O) 3.97 -0.15 -0.05"]}, "initial-state_shifts_in_r²SCAN_of_the_cell's_84_O": {"mean_change_from_the_perfect_film_of_the_11_within_4_Å_eV": -0.22, "greatest_eV": {"here": 0.85, "at_the_same_sites_in_the_perfect_film": 0.87}, "number_over_+0.8_eV": {"here": 2, "at_the_same_sites_in_the_perfect_film": 2}}, "rough_addition_to_the_shifts_beside_the_defect_if_it_were_alone,_with_no_background_or_free_carriers,_as_a_point_charge_in_the_film's_calculated_static_permittivity_eV": -0.23, "mean_seconds_for_one_hole_on_16_vCPUs,_with_the_last_two_starting_from_r²SCAN's_orbitals": {"the start in PBEsol": 250, "r²SCAN": 375, "LAK": 504, "HSE06": 2652}, "run_times": ["r²SCAN ground state, with core levels and field gradients, in VASP, 2 runs (154 to 155 atoms): 432 to 485 s each on 16 vCPUs (AMD EPYC, Intel Xeon).", "single points with a core hole in r²SCAN, then LAK, then HSE06, in VASP, 2 runs (155 atoms): 3,563 to 4,003 s each on 16 vCPUs (AMD EPYC, Intel Xeon).", "LAK ground state, with core levels and field gradients, in VASP (155 atoms): 650 s on 16 vCPUs (AMD EPYC).", "HSE06 ground state, with core levels and field gradients, in VASP (155 atoms): 2,200 s on 16 vCPUs (Intel Xeon)."]}